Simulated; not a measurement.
{"formula": "DyZn5", "space_group": "P6/mmm", "property": "surface energy and work function", "of": {"face": "(1 0 -1 1)", "terminations": ["Zn, with Zn at 0.51 Å and DyZn2 at 1.53 Å beneath it as cut", "Zn, with DyZn2 at 1.02 Å beneath it as cut"]}, "method": {"name": "r²SCAN on a slab", "program": "our DFT code", "known_error": "In our r²SCAN tests, work functions were 0.2 eV too low on average and up to 0.7 (37 faces of 16 crystals), and five elements' mean surface energies within 21% of measurement; compounds' are untested."}, "notes": ["The surface stress is rough: in our test on one face of a metal, it went from 0.8 to 1.9 N/m with the mesh and the thickness.", "The cut breaks 31.0 Zn–Zn (2.56 to 3.04 Å) and 24.8 Dy–Zn (3.04 to 3.34 Å) bonds per nm², for the two new faces together.", "The slab's two sides differ, so its energy and stress are their means, and any pair of numbers is in the order of the terminations.", "The slab is bare and stoichiometric. A learned potential (PET-OMat) chose its cut and starting positions, from which r²SCAN relaxed it, with its middle held. A reconstruction may have been missed, and no other thickness was tried.", "The remaining notes are on the crystal's structure and ground state.", "Dy is calculated as trivalent, with its 4f electrons held in the core, so their moment and levels are left out. Its PAW file is pslibrary's, regenerated with an added f projector that was set by agreement with VASP."], "caution": "The crystal's structure or ground state is in some doubt; see the notes after the results.", "structure": {"cell": {"a": 5.257, "c": 4.123}, "sites": [["Dy", "1a", 0, 0, 0], ["Zn", "2c", "1/3", "2/3", 0], ["Zn", "3g", 0.5, 0, 0.5]], "relaxed_in": "r²SCAN", "starting_structure": "a calculated one from the Materials Project", "slab": {"atoms": 30, "thickness_A": 15.3, "surface_cell": {"a": 5.26, "b": 6.68, "gamma": 66.8}}}, "values": {"mean_surface_energy_J_per_m2": 1.41, "work_function_eV": [4.38, 4.2], "mean_tensile_surface_stress_averaged_over_directions_N_per_m": 1.5, "outer_atoms_move_out_from_slab_middle_A": [{"Zn": -0.1}, {"Zn": -0.1}]}, "ground_state": {"method": "r²SCAN", "program": "our DFT code", "energy_above_hull_meV_per_atom": 0, "magnetic_order_without_4f_moments": "none"}, "notes_on_the_results": {"notes": ["Another cut of this face gives 1.38 J/m².", "The remaining notes are on the crystal's structure and ground state.", "Learned potentials relaxed some other structures of this formula and put them higher, and DFT didn't calculate them, so one may still be lower."]}, "run_times": {"this_property": ["The learned potential PET-OMat, first guess at the structure, which DFT may not use (6 atoms): 8 s on 4 vCPUs (AMD EPYC).", "The learned potential PET-OMat, screening and relaxations of candidate slabs, 3 runs (at most 112 atoms): from 45 s (1 face) to 5.3 min (12 faces) on 16 vCPUs, summing to 6.8 min.", "Our DFT code, r²SCAN relaxation in a fixed cell, 5 runs (cell with vacuum): from 18 s (24 atoms, 49 k-points, 5 steps) to 2.0 min (60 atoms, 24 k-points, 6 steps) on 16 vCPUs (AMD EPYC), summing to 4.1 min.", "Our DFT code, r²SCAN single point, 7 runs: from 21 s (24 atoms, 121 k-points, cell with vacuum) to 3.0 min (60 atoms, 54 k-points, cell with vacuum) on 16 vCPUs (AMD EPYC), summing to 7.6 min.", "Our DFT code, r²SCAN single point, 3 runs (6 atoms): from 13 s (1,936 k-points) to 43 s (2,310 k-points) on 4 vCPUs (AMD EPYC), summing to 83 s.", "Together these used 5.0 vCPU-hours.", "These runs were for 5 cuts of its faces together."]}}